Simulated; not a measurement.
{"formula": "NaCdSbS3", "space_group": "C2/c", "property": "electric field gradients and quadrupole couplings", "method": {"name": "r²SCAN", "program": "dft", "known_error": "In our tests on 74 crystals, 83 quadrupole couplings of various elements lay typically 10% from the measured ones, and within 25% four times in five, though small ones can be far off."}, "notes": ["The gradients are for atoms at rest. Vzz is the tensor's principal value of largest size. A coupling is the size of eQVzz/h, for the isotope's tabulated quadrupole moment Q (Stone, IAEA, INDC(NDS)-0833, 2021). A site's number counts its element's sites in the structure's order.", "Spin–orbit coupling is left out, which can move the gradients at and beside Sb. In our tests it moved some heavy elements' by next to nothing, and Bi's in Bi₂Se₃ by over half.", "The remaining notes are on the crystal's structure and ground state.", "The gap in r²SCAN is typically 20 to 30% too narrow, by our tests."], "caution": "Some of these results are doubtful; see the notes after them.", "structure": {"cell": {"a": 8.21, "b": 8.263, "c": 17.132, "beta": 103.1}, "sites": [["Na", "8f", 0.1621, 0.1498, 0.0792], ["Cd", "4e", 0, 0.3789, 0.25], ["Cd", "4e", 0, 0.8721, 0.25], ["Sb", "8f", 0.1791, 0.3761, 0.5949], ["S", "8f", 0.0492, 0.4354, 0.4009], ["S", "8f", 0.0974, 0.0743, 0.9032], ["S", "8f", 0.2493, 0.3317, 0.742]], "relaxed_in": "r²SCAN", "starting_structure": "a calculated one from the Materials Project"}, "values": {"sites": {"Na": {"Vzz_1e21_V_per_m2": 0.57, "asymmetry": 0.34, "isotope": "23Na", "quadrupole_coupling_size_MHz": 1.43, "highest_NQR_line_MHz": 0.727}, "Cd1": {"Vzz_1e21_V_per_m2": -10.5, "asymmetry": 0.28}, "Cd2": {"Vzz_1e21_V_per_m2": -9.58, "asymmetry": 0.5}, "Sb": {"Vzz_1e21_V_per_m2": -25.1, "asymmetry": 0.32, "Vzz_axis": "at 55° to its shortest bond (to S)", "isotope": "121Sb", "quadrupole_coupling_size_MHz": 329, "highest_NQR_line_MHz": 96.8}, "S1": {"Vzz_1e21_V_per_m2": 11.6, "asymmetry": 0.82, "isotope": "33S", "quadrupole_coupling_size_MHz": 19.4, "highest_NQR_line_MHz": 10.7}, "S2": {"Vzz_1e21_V_per_m2": 12.0, "asymmetry": 0.7, "isotope": "33S", "quadrupole_coupling_size_MHz": 20.2, "highest_NQR_line_MHz": 10.9}, "S3": {"Vzz_1e21_V_per_m2": 7.6, "asymmetry": 0.25, "isotope": "33S", "quadrupole_coupling_size_MHz": 12.7, "highest_NQR_line_MHz": 6.44}}}, "ground_state": {"method": "r²SCAN", "program": "dft", "energy_above_hull_meV_per_atom": 10, "magnetic_order": "none"}, "notes_on_the_results": {"notes": ["By Löwdin's projections, Sb's p orbital along the axis of Vzz holds 1.00 electrons, and the two across it 0.74 each on average. These counts move charge from anions to cations, so they compare only between sites with like neighbours, and to about 0.03 electron. In our tests such counts followed large changes of a gradient, but not always those of about 10%.", "Where the asymmetry is near 1, Vzz's sign and axis say little."]}, "run_times": {"this_property": ["r²SCAN single point with electric field gradients (24 atoms, 75 k-points): 12 s on 16 vCPUs (AMD EPYC).", "r²SCAN single point (24 atoms, 75 k-points): 21 s on 16 vCPUs (AMD EPYC).", "Together these used 8.8 vCPU-minutes."]}}